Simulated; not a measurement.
{"formula": "ScInSe2", "space_group": "R-3m", "property": "lattice thermal conductivity", "of": {"temperature_K": 600}, "method": {"name": "the phonons' Boltzmann equation with three-phonon, four-phonon and isotope scattering, and wave-like tunnelling between branches, on forces from r²SCAN+rVV10", "program": "The DFT code, phono3py 4.13 and FourPhonon 1.3, with our own scripts for the force constants", "known_error": "In our tests near 300 K, some in PBEsol, crystals that were too anharmonic for this method or had imaginary modes came out at 0.3 to 4 times the measured value."}, "notes": ["The crystal is taken as perfectly ordered, and any mixing of its elements on one kind of site, as in a solid solution, would usually lower the conductivity, and greatly if their masses differ widely.", "Wavevectors q are in the reciprocal axes of the conventional cell."], "caution": "Some of these results are doubtful; see the notes after them.", "values": {"conductivity_W_per_m_K": null}, "structure": {"cell": {"a": 3.896, "c": 22.827}, "sites": [["Sc", "3a", 0, 0, 0], ["In", "3b", 0, 0, 0.5], ["Se", "6c", 0, 0, 0.2665]], "relaxed_in": "r²SCAN+rVV10", "starting_structure": "a calculated one, made by putting other elements into a structure from the Materials Project or the Crystallography Open Database and relaxing it with the learned potential PET-OMat"}, "ground_state": {"method": "r²SCAN+rVV10", "program": "dft", "energy_above_hull_meV_per_atom": 36, "magnetic_order": "none"}, "notes_on_the_results": {"notes": ["The conductivity isn't settled, since at 600 K the calculated widths of its phonons are on average 34.0% of their frequencies, counting none as over 100%, and we trust this perturbation theory only up to 8%. Without four-phonon scattering, whose calculated rates are unsure once they are so high, the mean width would be 14.8%. The fitted force constants give no imaginary phonon.", "The solution itself came to 0.43 W/(m K), as a mean over directions. That and the figures below may be far off, and count as no values. In our tests, crystals that were too anharmonic mostly came out at 0.4 to 0.9 times their measured conductivities, but CuI at 4 times. The force constants were fitted to the forces in 108 randomly displaced supercells, without the long-range forces of Born charges, for which the crystal's gap in r²SCAN+rVV10 is too narrow.", "By direction, the solution came to 0.52 W/(m K) in the plane of a and b, and 0.26 along c.", "The heat capacity is 1.64 MJ/(m³ K). In displacements as large as classical thermal motion's, the cubic forces are 30% of the harmonic ones. The strongest bonds set that figure, which says little of a loosely held atom. Over all the modes, most of which carry little heat, the phonons' widths are on average 34.0% of their frequencies, and would be 14.8% without four-phonon scattering. Four-phonon collisions make 45% of the scattering of those that carry the heat.", "Half of the heat is carried by phonons below 113 cm⁻¹, and nine tenths below 245, in a spectrum that reaches 290. Half is carried by free paths of over 0.70 nm, in modes that hold 5.5% of the heat capacity. Half is carried by phonons that are faster than 2.1 km/s, and half by those that live longer than 0.34 ps. These medians follow whichever modes still carry the heat, so more scattering can raise them.", "By frequency, in steps of 50 cm⁻¹ from zero, the shares of the heat are 29, 16, 13, 6, 29 and 8%. By branch, counted from the lowest at each wavevector, the first 6 carry 8, 12, 12, 5, 7 and 9%, and the other 6 together 47%.", "These are the 8 modes with the largest shares of the heat on this mesh of 3,969 wavevectors, each with its number of equivalent wavevectors, its frequency, speed and lifetime, and their joint share: branch 2 at q = (1/21, 0, 0), ×6, 12 cm⁻¹, 2.5 km/s, 15 ps, 4.4%; branch 3 at q = (1/21, 0, 0), ×6, 19 cm⁻¹, 4.0 km/s, 4.3 ps, 3.2%; branch 1 at q = (1/21, 0, 0), ×6, 10 cm⁻¹, 2.3 km/s, 6.5 ps, 1.5%; branch 2 at q = (1/21, 0, 1/3), ×6, 15 cm⁻¹, 2.4 km/s, 6.5 ps, 1.5%; branch 1 at q = (0, 1/21, 1/3), ×6, 15 cm⁻¹, 2.3 km/s, 6.1 ps, 1.4%; branch 3 at q = (0, 0, 1/3), ×2, 20 cm⁻¹, 4.1 km/s, 4.3 ps, 1.3%; branch 3 at q = (0, 1/21, 1/3), ×6, 25 cm⁻¹, 3.7 km/s, 2.3 ps, 1.3%; branch 2 at q = (1/21, 1/21, 1/3), ×12, 22 cm⁻¹, 2.5 km/s, 2.4 ps, 1.0%. The modes nearest Γ also stand for the longer waves that the mesh misses, so their shares, and those of the lowest frequencies, depend on the mesh. The four-phonon rates are sampled at random, so the lifetime and share of a mode that is scattered mostly that way can be far off.", "It would be 69% higher without four-phonon scattering, the same with one isotope of each element, and the same by relaxation times. Tunnelling between modes gives 46% of it, or 0.20 W/(m K), which is left out of the shares of the heat above. Our own correction for the longest sound waves, which phono3py's mesh samples poorly, gives 4% of the conductivity. In grains of 100 nm, whose walls scatter every phonon, it is 0.42 W/(m K), or 98% as much. Of the heat in those grains, tunnelling aside, half is carried below 119 cm⁻¹ and nine tenths below 247, and the lowest three branches carry 29%. With the bulk crystal's tunnelling, the conductivity within such a grain is 0.50 W/(m K) along a, 0.50 along b and 0.26 along c. Tunnelling isn't calculated again for the mean values without four-phonon scattering, with one isotope of each element and in grains, but is held at 0.20 W/(m K).", "By the fitted force constants, the lowest optical mode at Γ is 47 cm⁻¹, moving the atoms mostly perpendicular to c, with 64% of its kinetic energy on In and 28% on Se; and the lowest mode of the waves that double the cell, at q = (0, 1/2, 1), is 21 cm⁻¹, moving the atoms mostly along c, with 100% of its kinetic energy on In. Under 40 cm⁻¹ the fit can be off by tens of cm⁻¹, and can hide a weak instability.", "At 600 K its phonons are strongly damped. Heat then also shifts their frequencies, which is left out, and can change the value by a third or more.", "A separate calculation of its harmonic spectrum, by frozen waves, found no imaginary mode at its own wavevectors.", "The remaining notes are on the crystal's structure and ground state.", "In r²SCAN+rVV10, a gap as narrow as this crystal's is often half the real one, or less."]}, "run_times": {"this_property": ["Drawing of randomly displaced supercells: 1 s on 4 vCPUs (Intel Xeon).", "r²SCAN+rVV10 single point, 112 runs: from 8 s (16 atoms, 48 k-points) to 72 s (32 atoms, 36 k-points) on 16 vCPUs, summing to 42 min.", "phono3py and FourPhonon, phonon Boltzmann transport with three-phonon scattering and randomly sampled four-phonon processes, after a fit of force constants to given forces (4 atoms, 3,969 three-phonon q-points): 5.5 min on 16 vCPUs (AMD EPYC).", "Together these used 13 vCPU-hours."]}}